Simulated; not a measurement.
{"material": "amorphous Bi₆₁Al₃₂Ta₇ oxide", "nominal_atomic_percent": {"Al": 12.45, "Bi": 23.74, "O": 61.09, "Ta": 2.72}, "how_its_cells_were_made": "The learned potential PET-MAD-S 1.6 cooled 6 melts of about 100 atoms (starting temperature 3500 to 4100 K) at 77 to 89 K/ps, with its pressure corrected to DFT's, to 45% of their starting temperature, and then to 300 K in a few ps. VASP, in r²SCAN+rVV10 without spin, then relaxed each glass's atoms and volume at 0 K. Springs kept the hot anions from pairing. So fast a quench leaves more disorder than a real glass has, and the composition may really crystallise or unmix.", "cell": "Number 1 of 6. One cell's values scatter about the glass's.", "atoms_in_the_cell": {"Al": 12, "Bi": 23, "O": 60, "Ta": 3}, "structure": {"method": "A learned potential's quench, last relaxed in r²SCAN+rVV10 by our DFT code.", "cubic_cell_side_angstrom": 11.439, "positions_angstrom": {"Al": [[0.66, 1.56, 2.5], [9.58, 11.28, 8.49], [3.79, 5.22, 5.24], [9.67, 2.0, 11.04], [2.32, 0.77, 9.23], [1.97, 5.32, 8.03], [5.12, 7.93, 11.42], [8.62, 5.31, 4.14], [2.94, 10.12, 11.02], [7.15, 7.25, 8.79], [8.11, 8.48, 0.07], [7.06, 6.07, 1.54]], "Bi": [[10.14, 7.87, 2.86], [6.95, 2.79, 1.82], [5.66, 1.96, 4.97], [7.33, 10.11, 6.57], [5.7, 10.78, 2.58], [3.74, 5.31, 2.18], [1.06, 9.33, 8.19], [9.1, 11.43, 2.27], [2.13, 10.02, 3.06], [5.1, 4.73, 10.11], [0.07, 2.73, 8.4], [9.86, 2.58, 4.94], [4.05, 7.59, 7.98], [9.56, 7.28, 6.54], [11.01, 10.23, 5.28], [6.02, 10.99, 10.43], [9.11, 5.16, 10.27], [11.23, 10.24, 11.36], [7.44, 1.91, 8.23], [1.35, 3.8, 11.32], [1.85, 2.35, 5.46], [1.53, 7.06, 10.49], [0.97, 6.29, 4.61]], "O": [[3.43, 0.43, 10.82], [9.25, 8.95, 5.21], [1.76, 9.81, 0.9], [3.38, 5.65, 9.24], [1.43, 10.79, 9.91], [7.04, 0.98, 3.09], [6.68, 7.68, 0.9], [5.79, 0.91, 0.67], [3.06, 5.9, 6.67], [4.08, 3.16, 11.2], [7.91, 5.56, 8.49], [0.64, 6.94, 2.64], [1.32, 3.92, 7.06], [8.59, 1.6, 0.94], [7.81, 8.23, 7.47], [5.83, 6.5, 7.58], [4.67, 9.64, 0.14], [5.64, 7.73, 9.73], [8.33, 6.23, 2.71], [2.9, 8.62, 9.98], [3.74, 11.4, 2.11], [10.48, 9.97, 7.76], [1.24, 1.1, 7.73], [6.15, 0.8, 6.72], [3.77, 1.58, 5.97], [2.87, 3.9, 4.52], [5.39, 4.57, 5.58], [0.05, 8.54, 9.97], [7.58, 10.15, 0.06], [10.82, 3.25, 11.43], [10.96, 0.73, 1.46], [2.64, 10.24, 5.81], [11.3, 9.77, 3.15], [7.69, 3.25, 6.58], [9.59, 0.61, 4.26], [8.38, 3.58, 3.74], [7.55, 5.01, 0.21], [5.73, 3.78, 8.31], [9.66, 8.5, 0.9], [3.99, 6.76, 0.59], [3.63, 6.43, 3.95], [10.1, 0.57, 10.03], [0.0, 2.82, 3.52], [5.09, 11.24, 4.59], [3.6, 11.42, 8.26], [7.88, 5.89, 5.66], [1.38, 7.02, 8.33], [0.83, 4.8, 9.45], [1.44, 0.47, 3.64], [8.31, 7.49, 10.11], [7.85, 10.81, 8.55], [9.37, 1.21, 7.39], [8.7, 3.04, 9.91], [0.35, 8.12, 5.59], [5.28, 9.57, 6.96], [5.79, 5.15, 2.29], [2.0, 2.08, 1.43], [10.24, 5.77, 4.72], [4.71, 2.51, 2.43], [1.63, 2.3, 9.89]], "Ta": [[6.69, 4.87, 6.9], [4.1, 11.07, 6.48], [3.83, 1.65, 0.99]]}}, "density": {"method": "The volume that VASP's r²SCAN+rVV10 gave after the learned potential's quench.", "known_error": "It was 4% from the measured density (root mean square) in 45 oxide glasses and dense films.", "g_per_cm3": 7.36}, "thermal_conductivity": {"method": "Calculated by the harmonic theory of Allen and Feldman, in r²SCAN+rVV10 without spin, by our plane-wave PAW DFT code. That relaxed the cell's atoms again at its volume, to 0.003 eV/Å, and found its force constants by perturbation theory, at 500 eV and Γ. They were interpolated to 4×4×4 wavevectors, with the long-ranged forces of the Born charges. A mode's diffusivity sums its couplings to the others by the heat flux, and we gave that sum's delta function a Gaussian's standard deviation of 1 meV, which is four spacings of the lower half of the modes. The modes have Bose–Einstein statistics, and the structure is frozen at every temperature. Anharmonicity, the long free paths of sound waves, any electrons' heat and a film's interfaces are left out.", "known_error": "It usually reads low, and it failed its check on films. For about 55 bulk oxide glasses at room temperature, it gave a median 0.8 of the measured value, and 0.65 to 1.1 for eight in ten. About a quarter of those were measured as diffusivities, which we multiplied by our own heat capacities. For 19 oxide and nitride films the median was 0.8 too, but that range was 0.5 to 1.6, and it predicted the changes between one laboratory's films no better than assuming none. In–Zn and In–Ga–Zn oxides read 0.45 to 0.75, and no oxide of Hf or Zr could be checked. Other temperatures are nearly unchecked, and the cold values can be much lower still, as Si₃N₄'s was at 100 K.", "at_300_k_w_per_m_k": 0.528, "along_x_y_and_z_at_300_k_w_per_m_k": [0.526, 0.521, 0.538], "by_temperature_w_per_m_k": {"100 K": 0.271, "150 K": 0.366, "200 K": 0.438, "250 K": 0.491, "300 K": 0.528, "400 K": 0.575, "500 K": 0.601, "600 K": 0.617}}, "dielectric_response": {"method": "Perturbation theory in r²SCAN+rVV10 by our DFT code, on a shifted 2×2×2 mesh, with the ions' part from the harmonic modes at Γ. One soft mode can dominate that part in a cell.", "known_error": "These weren't themselves checked against measurements. In 356 oxide cells both constants were a median 2% above those of a method in VASP, whose static constant erred by about 25% against measured oxides. That one was 1.6 to 1.8 times too high for five of nine films with much La or Zr, and only 0.4 to 0.6 of the four highest measured constants, those of Nb₂O₅, SrTa₂O₆, LaLuO₃ and a bismuth borate.", "electronic_dielectric_constant": 4.53, "static_dielectric_constant": 22.0, "mean_born_charges_e": {"Al": 2.92, "Bi": 3.93, "O": -2.4, "Ta": 6.11}}, "run_times": ["r²SCAN+rVV10 relaxation, perturbation theory with a field and Allen–Feldman sums in our DFT code (98 atoms): 477 s on 16 vCPUs (AMD EPYC)."]}